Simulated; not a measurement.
{"reaction": "[ZrF₅(H₂O)]⁻ + F⁻ ⇌ [ZrF₆]²⁻ + H₂O", "what": "Binding of F⁻, to give Zr(IV) with 6 × fluoride, at a net charge of −2", "ligand": {"name": "fluoride", "as_a_neutral_molecule": "HF", "SMILES_without_its_movable_protons,_and_with_its_donors_numbered": "[F-:1]"}, "about": "An equilibrium in water at 25 °C and infinite dilution, of the sort that decides what wet etches, cleans and polishes dissolve and keep in solution. A complex here has one central atom, and is given in its lowest form found, with whatever number of bound waters that has. Ions and ligands are crossed to fill series, so many of these species would really precipitate, polymerise or react further, or form too slowly to be seen, and none of that is considered.", "series": ["Binding of F⁻, to give M(IV) with 6 × fluoride, at a net charge of −2", "Binding of L, with a charge of −1, to give Zr(IV) with 6 × L, at a net charge of −2", "Binding of F⁻, to give Zr(IV) with n × fluoride, at a net charge of +4 − n"], "method": {"solvent": "There are two models of the water, both inside a continuum. The fuller one gives each solute 12 explicit outer waters, beyond any that are bound to its centre. The other has no outer waters. The continuum has no hydrogen bonds, and hydrates small or highly charged ions too weakly, so without outer waters a reaction that neutralises charge is often too favourable by many powers of ten.", "structures": "The learned potential OrbMol-v2, with a cheap continuum and corrections from DFT, searched the number of bound waters, the donors, the protons' places, the shape and the conformation. The lowest forms were then relaxed in B3LYP-D4 by PySCF, in C-PCM water with SMD's radii, with def2-SVP on H to F, def2-TZVP on heavier atoms (less the main groups' f functions), and diffuse functions on N, chalcogens and halogens. They were ranked by their free energy in ωB97M-V, the main method, less 8 kJ/mol for each bound water, which is our estimate of its gain from outer waters. The lowest was given outer waters, as were any close second and any likely form with one or two more bound waters, which may last only among outer ones. The lowest of those was then taken, by that method and the potential's vibrations, or by DFT's own where those were in doubt. It's used in every method. The model with no outer waters uses the form from which that cluster was begun, which needn't be its own lowest. Except under its clusters, a species is described below as it is with no outer waters.", "outer_waters": "The learned potential searched about 250 arrangements of the outer waters on that form, and B3LYP-D4 relaxed the whole of the likeliest cluster in which the solute keeps its protons and ligands. Its vibrations are from one-sided differences of DFT's forces, less the potential's estimate of their anharmonic error. A solute X has the chemical potential of X(H₂O)₁₂, less that of (H₂O)₁₂ at a twelfth of the liquid's concentration. One minimum so stands for the liquid's many arrangements. Bound waters may come off as it relaxes, which leaves more than 12 outer ones, and those further ones are subtracted at water's own chemical potential. The solute's conformation isn't searched again among the waters, so it may keep an inner hydrogen bond that they would really open. A free ligand, or an ion with only water's ligands, usually has the mean of two or three independent searches. Any CCSD(T) value with outer waters is ωB97M-V's, plus what CCSD(T) changes in the reaction without them, in which each proton is for this counted as H₃O⁺ less H₂O. There is none if a species has another form among the waters.", "free_energies": "All methods share the terms for nuclear motion: a rigid rotor with B3LYP-D4's unscaled harmonic vibrations, from differences of its forces, with Grimme's free-rotor entropy for modes under about 100 cm⁻¹. Small imaginary wavenumbers, which waters' nearly free turns often give, count as real. The terms include the spin's multiplicity and the symmetry number, which for a complex and its clusters is that of its donors on the nearest ideal polyhedron, halved if it's chiral and its ligand isn't. A linear complex has the whole molecule's, if that is larger. Other forms, conformers and orbital degeneracy aren't counted. Solutes are at 1 mol/L, and water is the pure liquid.", "stand_ins": "So it searched again, with a closed-shell element standing in for the centre, for the forms and outer waters of [ZrF₅(H₂O)]⁻, and for the forms and outer waters of [ZrF₆]²⁻. DFT relaxed both results with the real element, and the second was taken if it was clearly lower or a new form.", "energies": "Final energies are single points by PySCF, in the def2-TZVPD basis with density fitting, in SMD's continuum of water at 25 °C, with SMD18's radii for Br and I and at least 2 Å for each metal. Elements past Kr have def2's scalar-relativistic core potentials, and there is no other relativity, no spin–orbit coupling and no counterpoise correction. The second continuum is C-PCM, with 1.2 times the van der Waals radii (1.32 Å for H, and at least 2.4 Å for metals) and no surface tensions. The values in a vacuum are on the same structures. There most ions with two or more negative charges don't bind their last electrons, which only the basis holds in. CCSD(T) is a composite estimate of its basis limit in a vacuum, with ωB97M-V's solvation energy added: Hartree–Fock in quadruple zeta, MP2's correlation extrapolated from triple and quadruple zeta (both by PySCF), and Psi4's DLPNO-CCSD(T) less its local MP2 in triple zeta, with its normal cut-offs, but for a tight one on pairs and looser ones on triples. The bases are jun-cc-pV(n+d)Z for H, B to F and Al to Cl, cc-pwCVnZ for the d block, and aug-cc-pwCVnZ less its highest diffuse shell for the heavier p block, with core potentials from Cu on. The d block's outer cores and the heavier p block's d shells are correlated, and other cores are frozen. On 14 small reactions of ours, the local approximation was 0.014 eV (0.6% of their mean size) from canonical CCSD(T) on average, and at most 0.04 eV (3%), and bound every complex a little too weakly. ", "water": "With outer waters, a water molecule's chemical potential is the step from (H₂O)₁₂ to (H₂O)₁₃, by the means of about 16 searches of each. Without them, it's that of one molecule in the continuum, at 55.34 mol/L.", "properties": "Charges, spins and Wiberg's bond orders are of ωB97M-V's orbitals in SMD, in intrinsic atomic orbitals that are built on the free atoms' Hartree–Fock orbitals. The frontier levels are that calculation's too, where the lowest empty one is often a diffuse state, and the dipole is about the centre of mass.", "tests": "Of 464 species that were searched again with twice the starts, 13 came out over 14 kJ/mol lower with outer waters, which is 2.5 powers of ten in a constant, and 13 as much higher. The largest fall was 25 kJ/mol. Of 925 searches of outer waters on ions that had several, 1 ended over 25 kJ/mol above their middle one, or the lower of two. Such a stray is left out, but wouldn't be noticed in a complex with a ligand, which nearly always has only one. In 189 reactions with no outer waters, ωB97M-V/def2-QZVPPD was 2.9 kJ/mol from the main method on average (4.2% of their free energies' mean size). In 189 reactions with no outer waters, ωB97M-V by Psi4 was 0.9 kJ/mol from the main method on average (1.3% of their free energies' mean size).", "runs": "The runs below include those on rival forms, whose warnings needn't apply to the forms that are used."}, "results": [{"model": "with 12 outer waters", "equation": "[ZrF₅(H₂O)]⁻ + F⁻ ⇌ [ZrF₆]²⁻ + H₂O", "known_error": "Against 553 binding constants that were measured, or follow from measured constants, ωB97M-V's values with 12 outer waters were 2.5 powers of ten off on average (50% of their mean size), with a mean error of +1.8. The other methods' average misses were: PBE0-D3(BJ) 3.3, r²SCAN-D4 2.9, CCSD(T) 2.5 (on 131). Between like-charged cases that differ only in the ion or the ligand, the 2741 changes were off by 67% of their measured mean size, and 92% of the 1754 of a power of ten or more had the right sign. Within one oxidation state, the 2708 changes were off by 67% of their measured mean size, and 92% of the 1736 of a power of ten or more had the right sign. The check of ωB97M-V, whose marks were 2 powers of ten, 50% and 85%, was missed. For the 270 with a ligand that we class, like this one, as binding by one donor, the mean error was +0.3, with a standard deviation of 1.9. For the 12 with this case's charges, the mean error was −0.8, with a standard deviation of 2.0. For the 8 with this ion, the mean error was −1.1, with a standard deviation of 2.5. For the 44 with this ligand, the mean error was +0.1, with a standard deviation of 1.5.", "scatter": "Independent searches of one solute's outer waters scatter by about 6 kJ/mol, which here is a standard deviation of about 1.5 in the value.", "log₁₀ K of binding": {"ωB97M-V": 4.0, "PBE0-D3(BJ)": 3.5, "r²SCAN-D4": 3.5, "CCSD(T)": 5.0}, "agreement": "The 4 methods agree in sign, and span 1.5, or 38% of ωB97M-V's value. They share the structures and the model of the water, whose errors aren't in that spread."}, {"model": "with no outer waters", "equation": "[ZrF₅(H₂O)]⁻ + F⁻ ⇌ [ZrF₆]²⁻ + H₂O", "known_error": "Against 553 binding constants that were measured, or follow from measured constants, ωB97M-V's values with no outer waters were 9.3 powers of ten off on average (185% of their mean size), with a mean error of +9.3. The other methods' average misses were: PBE0-D3(BJ) 10.0, r²SCAN-D4 10.1, LC-ωPBE-D3(BJ) 10.4, CCSD(T) 9.1 (on 188). Between like-charged cases that differ only in the ion or the ligand, the 2741 changes were off by 121% of their measured mean size, and 93% of the 1754 of a power of ten or more had the right sign. Within one oxidation state, the 2708 changes were off by 120% of their measured mean size, and 93% of the 1736 of a power of ten or more had the right sign. The check of ωB97M-V, whose marks were 2 powers of ten, 50% and 85%, was missed. For the 270 with a ligand that we class, like this one, as binding by one donor, the mean error was +6.9, with a standard deviation of 5.1. For the 12 with this case's charges, the mean error was +3.5, with a standard deviation of 5.4. For the 8 with this ion, the mean error was +14.1, with a standard deviation of 4.7. For the 44 with this ligand, the mean error was +14.4, with a standard deviation of 3.7.", "log₁₀ K of binding": {"ωB97M-V": 16.2, "PBE0-D3(BJ)": 16.0, "r²SCAN-D4": 16.8, "LC-ωPBE-D3(BJ)": 15.7, "CCSD(T)": 17.2}, "agreement": "The 5 methods agree in sign, and span 1.5, or 9% of ωB97M-V's value. They share the structures and the model of the water, whose errors aren't in that spread.", "in_another_continuum": {"ωB97M-V in C-PCM": 17.0}}], "free_energy's_parts_kJ_per_mol": {"ωB97M-V energy in a vacuum": 102.1, "ωB97M-V SMD solvation": -198.5, "B3LYP-D4 nuclear motion, with spin and symmetry": 4.0, "total with no outer waters": -92.4, "ωB97M-V change to the model with outer waters": 69.3, "total with 12 outer waters": -23.1}, "species": [{"species": "[ZrF₅(H₂O)]⁻", "spin": "singlet", "coordination_number": 6, "shape": "octahedral", "opposite_each_other": ["F and F", "F and F", "F and H₂O"], "bonds_to_the_centre": [{"donor": "F", "B3LYP-D4_lengths_Å": [1.981, 2.006, 2.007, 2.016, 2.017], "ωB97M-V_bond_orders": [0.69, 0.63, 0.62, 0.61, 0.61]}, {"donor": "H₂O", "B3LYP-D4_lengths_Å": [2.325], "ωB97M-V_bond_orders": [0.29]}], "ωB97M-V_charges_e": {"Zr": 1.89, "F, on average": -0.61, "H₂O": 0.17}, "most_positive_proton": {"on": "O", "ωB97M-V_charge_e": 0.441, "B3LYP-D4_bond_length_Å": 0.971}, "ωB97M-V_levels_eV": {"highest filled": -12.303, "lowest empty": 0.734}, "ωB97M-V_dipole_D": 7.69, "ωB97M-V_SMD_solvation_energy_kJ_per_mol": -282.9, "CCSD_T1_diagnostic": 0.0162, "B3LYP-D4_zero_point_energy_kJ_per_mol": 85.5, "symmetry_number": 4, "searched": {"relaxations by the learned potential": 704, "constitutions ranked by DFT": 24, "forms that DFT began to relax": 20}, "other_forms": [{"form": "[ZrF₅(H₂O)₂]⁻", "spin": "singlet", "shape": "pentagonal bipyramidal", "donors": {"F": 5, "H₂O": 2}, "free_energy_above_it_with_no_outer_waters_kJ_per_mol": {"ωB97M-V": 16.5, "PBE0-D3(BJ)": 23.7, "r²SCAN-D4": 14.6, "LC-ωPBE-D3(BJ)": 24.3}}], "forms_compared_with_outer_waters": {"about": "Each is from its own search, and as DFT left it. Their free energies are by ωB97M-V and the learned potential's vibrations, and are unsure by about 10 kJ/mol. ", "forms": [{"form": "[ZrF₅(H₂O)]⁻", "spin": "singlet", "shape": "octahedral", "donors": {"F": 5, "H₂O": 1}, "free_energy_kJ_per_mol": 0}, {"form": "[ZrF₅(H₂O)₂]⁻", "spin": "singlet", "shape": "pentagonal bipyramidal", "donors": {"F": 5, "H₂O": 2}, "free_energy_kJ_per_mol": 3}, {"form": "[ZrF₅(H₂O)₂]⁻", "spin": "singlet", "shape": "capped octahedral", "donors": {"F": 5, "H₂O": 2}, "free_energy_kJ_per_mol": 23}]}, "its_clusters_with_outer_waters": [{"hydrogen_bonds_given_to_the_outer_waters": 2, "hydrogen_bonds_taken_from_them": 5, "ωB97M-V_charge_on_them_e": -0.03, "B3LYP-D4_bonds_to_the_centre_Å": {"F": [1.983, 2.021, 2.023, 2.028, 2.043], "H₂O": [2.199]}, "ωB97M-V_chemical_potential_less_that_with_no_outer_waters_kJ_per_mol": -16.5}]}, {"species": "F⁻", "spin": "singlet", "ωB97M-V_most_negative_donor's_charge_e": -1.0, "ωB97M-V_levels_eV": {"highest filled": -10.196, "lowest empty": 3.901}, "ωB97M-V_dipole_D": 0.0, "ωB97M-V_SMD_solvation_energy_kJ_per_mol": -358.7, "CCSD_T1_diagnostic": 0.0207, "B3LYP-D4_zero_point_energy_kJ_per_mol": 0.0, "symmetry_number": 1, "its_clusters_with_outer_waters": [{"hydrogen_bonds_given_to_the_outer_waters": 0, "hydrogen_bonds_taken_from_them": 5, "ωB97M-V_charge_on_them_e": -0.36, "ωB97M-V_chemical_potential_less_that_with_no_outer_waters_kJ_per_mol": -73.5}, {"hydrogen_bonds_given_to_the_outer_waters": 0, "hydrogen_bonds_taken_from_them": 4, "ωB97M-V_charge_on_them_e": -0.35, "ωB97M-V_chemical_potential_less_that_with_no_outer_waters_kJ_per_mol": -68.4}, {"hydrogen_bonds_given_to_the_outer_waters": 0, "hydrogen_bonds_taken_from_them": 4, "ωB97M-V_charge_on_them_e": -0.33, "ωB97M-V_chemical_potential_less_that_with_no_outer_waters_kJ_per_mol": -70.5}]}, {"species": "[ZrF₆]²⁻", "spin": "singlet", "coordination_number": 6, "shape": "octahedral", "bonds_to_the_centre": [{"donor": "F", "B3LYP-D4_lengths_Å": [2.033, 2.033, 2.033, 2.033, 2.034, 2.034], "ωB97M-V_bond_orders": [0.58, 0.58, 0.58, 0.58, 0.58, 0.58]}], "ωB97M-V_charges_e": {"Zr": 1.86, "F, on average": -0.64}, "ωB97M-V_levels_eV": {"highest filled": -11.999, "lowest empty": 0.93}, "ωB97M-V_dipole_D": 0.01, "ωB97M-V_SMD_solvation_energy_kJ_per_mol": -809.3, "CCSD_T1_diagnostic": 0.0165, "B3LYP-D4_zero_point_energy_kJ_per_mol": 25.5, "B3LYP-D4_symmetric_stretch_of_the_bonds_to_the_centre_cm⁻¹": 545, "symmetry_number": 24, "searched": {"relaxations by the learned potential": 704, "constitutions ranked by DFT": 14, "forms that DFT began to relax": 6}, "B3LYP-D4_harmonic_wavenumbers_cm⁻¹": "97 104 106 172 175 176 199 202 204 444 444 466 467 468 545", "B3LYP-D4_atoms_Å": "Zr 0.000 0.000 0.000; F -0.978 -1.191 -1.327; F 1.665 -0.072 -1.164; F -0.636 1.645 -1.012; F -1.665 0.072 1.164; F 0.978 1.191 1.327; F 0.635 -1.646 1.011", "its_clusters_with_outer_waters": [{"hydrogen_bonds_given_to_the_outer_waters": 0, "hydrogen_bonds_taken_from_them": 9, "ωB97M-V_charge_on_them_e": -0.41, "B3LYP-D4_bonds_to_the_centre_Å": {"F": [2.012, 2.02, 2.021, 2.048, 2.048, 2.052]}, "ωB97M-V_chemical_potential_less_that_with_no_outer_waters_kJ_per_mol": -27.0}], "the_first_cluster's_B3LYP-D4_atoms_Å": "Zr 0.000 0.000 0.000; F -1.583 -1.168 -0.461; F 0.814 -0.368 -1.812; F -0.944 1.651 -0.658; F -0.769 0.236 1.883; F 1.628 1.114 0.551; F 0.999 -1.646 0.708; O 1.139 -2.884 -2.955; H 1.196 -3.475 -2.183; H 1.026 -1.995 -2.565; O -1.485 -4.358 2.239; H -0.549 -4.641 2.337; H -1.599 -4.229 1.267; O -1.802 -1.891 3.396; H -1.675 -2.758 2.935; H -1.504 -1.205 2.768; O 1.190 -4.147 -0.315; H 1.289 -4.680 0.502; H 1.204 -3.226 0.021; O 1.251 -5.012 2.371; H 1.651 -4.178 2.723; H 1.635 -5.736 2.889; O 3.131 0.232 2.784; H 2.734 0.469 1.923; H 2.964 -0.729 2.877; O 1.281 3.318 2.228; H 1.503 2.634 1.564; H 1.072 2.785 3.020; O 0.782 1.079 4.041; H 0.168 0.812 3.327; H 1.664 0.806 3.694; O 0.401 -1.592 5.021; H 0.554 -0.633 4.883; H -0.438 -1.758 4.521; O -1.602 -3.919 -0.512; H -1.668 -2.942 -0.543; H -0.634 -4.087 -0.568; O -1.172 3.905 0.981; H -1.185 3.150 0.362; H -0.335 3.770 1.480; O 2.102 -2.478 3.038; H 1.505 -2.199 3.778; H 1.647 -2.172 2.225"}], "run_times": ["a search by a learned potential (OrbMol-v2, with a cheap continuum), with single points by B3LYP-D4 in C-PCM water in PySCF, 3 runs (3 to 15 atoms): 18 to 150 s each on 8 vCPUs (AMD EPYC).", "relaxation of the likeliest forms by B3LYP-D4 in C-PCM water, in PySCF, 4 runs (12 to 15 atoms): 92 to 327 s each on 8 vCPUs (AMD EPYC).", "a search by a learned potential (OrbMol-v2, with a cheap continuum), with single points and forces by B3LYP-D4 in C-PCM water in PySCF, 2 runs (13 to 15 atoms): 157 to 180 s each on 8 vCPUs (AMD EPYC).", "relaxation of the likeliest forms by B3LYP-D4 in C-PCM water, in PySCF, 5 runs (3 to 9 atoms): 17 to 182 s each on 4 vCPUs (AMD EPYC, Intel Xeon).", "a search by a learned potential (OrbMol-v2, with a cheap continuum and a closed-shell stand-in for the centre), with single points by B3LYP-D4 in C-PCM water in PySCF, 2 runs (10 to 12 atoms): 40 to 50 s each on 8 vCPUs (Intel Xeon).", "a search by a learned potential (OrbMol-v2, with a cheap continuum and a closed-shell stand-in for the centre), with single points and forces by B3LYP-D4 in C-PCM water in PySCF, 2 runs (13 to 15 atoms): 178 to 217 s each on 8 vCPUs (AMD EPYC, Intel Xeon).", "vibrations by B3LYP-D4 in C-PCM water, in PySCF, 3 runs (3 to 9 atoms): 5 to 226 s each on 4 vCPUs (AMD EPYC, Intel Xeon).", "def2-TZVPD single points in PySCF, in four functionals in SMD water, and in ωB97M-V also in C-PCM and a vacuum, 7 runs (1 to 12 atoms): 8 to 223 s each on 4 vCPUs (AMD EPYC, Intel Xeon).", "vibrations by B3LYP-D4 in C-PCM water, in PySCF (12 atoms): 119 s on 16 vCPUs (AMD EPYC).", "a search for forms with more bound waters by a learned potential (OrbMol-v2, with a cheap continuum), with single points by B3LYP-D4 in C-PCM water in PySCF, 2 runs (13 to 15 atoms): 31 to 44 s each on 8 vCPUs (AMD EPYC, Intel Xeon).", "a search of outer waters by a learned potential (OrbMol-v2, with a cheap continuum), 7 runs (37 to 51 atoms): 409 to 891 s each on 32 vCPUs (AMD EPYC).", "relaxation with outer waters by B3LYP-D4 in C-PCM water, in PySCF, 11 runs (37 to 51 atoms): 219 to 1,289 s each on 16 vCPUs (AMD EPYC, Intel Xeon).", "a search of outer waters by a learned potential (OrbMol-v2, with a cheap continuum), with a closed-shell stand-in for the centre, 4 runs (43 to 51 atoms): 922 to 1,526 s each on 32 vCPUs (AMD EPYC).", "def2-TZVPD single points in PySCF, in three functionals in SMD water, 4 runs (43 to 51 atoms): 609 to 940 s each on 16 vCPUs (AMD EPYC, Intel Xeon).", "vibrations with outer waters by B3LYP-D4 in C-PCM water, in PySCF, 6 runs (37 to 45 atoms): 590 to 1,748 s each on 32 vCPUs (AMD EPYC, Intel Xeon).", "single point by B3LYP-D4 in C-PCM water, in PySCF (1 atoms): 10 s on 4 vCPUs (AMD EPYC).", "def2-TZVPD single points in PySCF, in three functionals in SMD water, 3 runs (37 atoms): 510 to 528 s each on 8 vCPUs (AMD EPYC)."]}